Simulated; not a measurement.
{"formula": "CuFeIO6", "space_group": "Pc", "property": "relaxed structure and formation energy", "method": {"name": "r²SCAN", "program": "our DFT code", "known_error": "On oxides and halides in our tests, it missed measured formation enthalpies by 0.07 eV per atom and volumes by 1% on average. Its competing phases and elements may have used any of our builds. Put on one zero, their energies agreed within 0.13 meV per atom in nine of ten, but about one magnetic run in fifty ended in another state."}, "notes": ["A learned potential took the relaxation's first steps, and DFT finished it. No distortion of lower symmetry was looked for, except any that an order of spins or orbitals brings, so the crystal may be unstable against one.", "The values with spin–orbit coupling rest on a further run, with no atom moved and the spins started along c. All the others leave it out. In our tests on six compounds, our DFT code and VASP differed by 0.01 eV per atom on average in the coupling's effect on the formation energy.", "The hull is built from a list of measured and predicted phases of these elements, in the same method. Most of those were relaxed by a learned potential and then loosely by DFT, which in a few left the potential's cell as it was.", "In our tests the cohesive energies of 22 transition metals missed by 0.4 eV per atom on average, and a compound carries its elements' errors in proportion.", "A label such as O1 counts that element's sites, in the structure's order.", "Its gap is called direct or indirect in the zone of the magnetic cell, which is twice as large as the crystal's primitive cell and folds its bands.", "r²SCAN can choose the wrong magnetic order, or give one to a crystal that really has none."], "caution": "Some of these results are doubtful; see the notes after them.", "values": {"formation_energy_eV_per_atom": -0.741, "energy_above_hull_meV_per_atom": 19, "cohesive_energy_eV_per_atom": 3.73, "band_gap_eV": 0.7, "gap_is_direct": false, "least_direct_gap_eV": 0.72, "density_g_per_cm3": 5.86, "volume_Å3_per_atom": 10.77, "magnetic_order": "antiferromagnetic", "kind_of_order_is_decided_in_this_method": true, "net_moment_μB_per_formula_unit": 0.0, "formation_energy_with_spin_orbit_eV_per_atom": -0.731, "band_gap_with_spin_orbit_eV": 0.69, "dimensions_of_bonding": 3, "is_polar": true, "nearest_neighbours_Å": {"I–O": 1.87, "Cu–O": 1.94, "Fe–O": 1.96}, "neighbours": {"Cu": "6 O at 1.94 to 2.20 Å [CuO₆ octahedron, uneven bonds, angles 76 to 103°]", "Fe": "6 O at 1.96 to 2.05 Å [FeO₆ octahedron, angles 75 to 99°]", "I": "6 O at 1.87 to 1.93 Å [IO₆ octahedron, angles 81 to 98°]", "O1, O2, O3, O4 and O5": "1 I at 1.87 to 1.92 Å, 1 Cu at 1.99 to 2.20 Å and 1 Fe at 1.96 to 2.05 Å", "O6": "1 I at 1.93 Å, 1 Cu at 1.94 Å and 1 Fe at 2.02 Å"}, "shortest_distances_of_other_pairs_Å": {"Cu–Fe": 2.99}, "lowest_mixture_of_other_formulas": [{"formula": "Cu(IO3)2", "space_group": "P2_1/m", "share_of_atoms": 0.5, "formation_energy_eV_per_atom": -0.397, "structure_is_from": "the Materials Project"}, {"formula": "FeO2", "space_group": "P4_2/mnm", "share_of_atoms": 0.333, "formation_energy_eV_per_atom": -1.422, "structure_is_from": "our own calculations"}, {"formula": "Cu3O4", "space_group": "P2_1/c", "share_of_atoms": 0.13, "formation_energy_eV_per_atom": -0.668, "structure_is_by_analogy": true}, {"formula": "O2", "space_group": "C2/m", "share_of_atoms": 0.037, "formation_energy_eV_per_atom": -0.028, "structure_is_from": "the Materials Project"}], "energy_above_that_mixture_meV_per_atom": 19}, "structure": {"cell": {"a": 4.628, "b": 4.621, "c": 10.051, "beta": 115.57}, "sites": [["Cu", "2a", 0, 0.2395, 0], ["Fe", "2a", 0.3345, 0.265, 0.3287], ["I", "2a", 0.6729, 0.2383, 0.666], ["O", "2a", 0.0213, 0.4251, 0.8263], ["O", "2a", 0.3331, 0.0559, 0.506], ["O", "2a", 0.3922, 0.4795, 0.1738], ["O", "2a", 0.6296, 0.0315, 0.8158], ["O", "2a", 0.7087, 0.4381, 0.5085], ["O", "2a", 0.9711, 0.0532, 0.1666]], "relaxed_in": "r²SCAN", "before_relaxation": {"source": "a calculated one from the Alexandria database", "space_group": "P4_2nm", "cell": {"a": 4.687, "c": 9.16}, "sites": [["Cu", "2a", 0, 0, 0], ["Fe", "2a", 0, 0, 0.329], ["I", "2a", 0, 0, 0.666], ["O", "4c", 0.1888, 0.1888, 0.5063], ["O", "4c", 0.1921, 0.1921, 0.8233], ["O", "4c", 0.2076, 0.2076, 0.1687]]}}, "notes_on_the_results": {"notes": ["The crystal's relaxation began in space group P4_2nm with 18 atoms in the primitive cell, and didn't keep that symmetry.", "Through its 6 O, Cu shares edges with 1 Fe and 1 I, and corners with 4 Fe and 4 I. Through its 6 O, Fe shares edges with 1 Cu and 1 I, and corners with 4 Cu and 4 I. Through its 6 O, I shares edges with 1 Cu and 1 Fe, and corners with 4 Cu and 4 Fe.", "The formation energy is relative to fcc Cu, ferromagnetic bcc Fe, solid I₂ and O₂ molecules.", "Another structure of this formula, one from Alexandria in space group P4_2nm, lies 6 meV per atom above the crystal.", "Against the structure on which the magnetic orders were first compared, the lowest one's relaxation strains the crystal by up to 2.2% and shifts atoms by up to 0.15 Å.", "Without a U, the gap in r²SCAN of a compound with moments on an open d shell can be several times too narrow."]}, "run_times": {"relaxation_and_ground_state": ["The learned potential PET-OMat, first guess at the structure, which DFT may not use (18 atoms): 8 s on 4 vCPUs (Intel Xeon).", "Our DFT code, r²SCAN single point, 11 runs (18 atoms): from 16 s (100 k-points, light settings) to 42 s (100 k-points, spin-polarised, light settings) on 4 vCPUs, summing to 5.2 min.", "Our DFT code, r²SCAN single point, 20 runs (spin-polarised): from 6 s (36 atoms, 75 k-points, light settings) to 2.0 min (36 atoms, 128 k-points) on 16 vCPUs, summing to 15 min.", "Our DFT code, r²SCAN relaxation, 13 runs: from 9 s (18 atoms, 192 k-points, 8 steps) to 4.0 min (36 atoms, 60 k-points, spin-polarised, 8 steps) on 16 vCPUs, summing to 18 min.", "Our DFT code, r²SCAN single point with band energies, 3 runs (36 atoms, spin-polarised): from 52 s (45 k-points, bands at 15 k-points) to 4.2 min (128 k-points, bands at 130 k-points) on 16 vCPUs, summing to 6.1 min.", "Our DFT code, r²SCAN+SOC single point with band energies (36 atoms, 45 k-points, bands at 15 k-points): 56 s on 16 vCPUs (AMD EPYC).", "Together these used 11 vCPU-hours."]}}